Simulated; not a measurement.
{"formula": "SrCa5Mg4", "space_group": "P4/mmm", "property": "optical response and colour of a metal", "method": {"name": "r²SCAN", "program": "dft", "known_error": "In our tests on 21 metals, its reflectance near 633 nm missed the measured one by 4 percentage points in the median, but by 19 to 28 in copper, TiN and AuAl₂, and in an earlier test by 38 in VN."}, "notes": ["The spectrum is that of independent particles, without local fields or spin–orbit coupling. The free electrons' damping isn't calculated, but taken as 0.1 eV. The transitions between bands are smeared by 0.1 eV, and their lifetimes, which would smooth peaks and dips, are left out.", "A reflectance is a flat surface's at normal incidence, and the colour is that of its mirror reflection in daylight. They and ε are means over polarisations. The film is free-standing and has that mean ε, and the sunlight is AM1.5G. The sphere is far smaller than the wavelength, and a value for a range is a mean over photon energy. The dip is the lowest clear local minimum from 390 to 750 nm, and its place is only rough.", "The lowest plasmon is taken as the first energy at which ε₁ rises through zero with an ε₂ under 2, or under 5 if that zero is sharp. The strongest peak of energy loss can lie far higher. Over 8 eV ε₁ often grazes zero, so the plasmon can be many eV wide, and another zero could have counted. Its energy hasn't been tested against measurement."], "structure": {"cell": {"a": 3.992, "c": 21.924}, "sites": [["Sr", "1a", 0, 0, 0], ["Ca", "1d", 0.5, 0.5, 0.5], ["Ca", "2h", 0.5, 0.5, 0.1397], ["Ca", "2h", 0.5, 0.5, 0.32], ["Mg", "2g", 0, 0, 0.2301], ["Mg", "2g", 0, 0, 0.4109]], "relaxed_in": "r²SCAN", "starting_structure": "a calculated one from the Alexandria database"}, "values": {"unscreened_plasma_energy_of_free_electrons_eV": 4.54, "least_unscreened_plasma_energy_over_polarisations_eV": 3.99, "polarisation_of_plasmon_and_onset": "across c", "lowest_plasmon_eV": 9.23, "interband_onset_eV": null, "reflectance_percent": {"450 nm": 56, "550 nm": 60, "633 nm": 62, "650 nm": 63}, "permittivity_at_633_nm": {"ε1": -6.8, "ε2": 7.6}, "dip_in_reflectance": {"wavelength_nm": 420, "reflectance_percent": 56}, "interband_ε2": {"0.5 eV": 39, "0.75 eV": 13, "1 eV": 9.0, "1.25 eV": 12, "1.5 eV": 9.7, "2 eV": 7.3, "3 eV": 4.7, "5 eV": 2.1}, "plasmonic_quality_−ε1/ε2_at_633_nm": 0.9, "colour_CIELAB": {"L*": 82, "a*": 2, "b*": 3, "C*": 4}, "sunlight_absorbed_by_an_opaque_piece_percent": 29, "daylight_through_a_10_nm_film_percent": 49, "width_of_hyperbolic_range_eV": 0.0, "absorption_of_a_small_sphere_in_water_um2_per_um3": {"400 to 700 nm": 42, "700 to 1350 nm": 6.9}, "mean_interband_ε2_from_800_to_2500_nm": 13}, "ground_state": {"method": "r²SCAN", "program": "dft", "energy_above_hull_meV_per_atom": 25, "magnetic_order": "none"}, "notes_on_the_results": {"notes": ["The free electrons' plasma energy is 4.54 eV (4.8 across c and 4.0 along c). The plasmon is given for light polarised across c, where the crystal conducts best. With the transitions between bands, the lowest plasmon lies at 9.23 eV, where that polarisation's ε₁ rises through zero and ε₂, with the free electrons' part, is 0.16.", "Up to 8 eV, the mean ε₂ of the transitions between bands has a local peak of 3.0 at 5.4 eV. For light polarised across c, the ε₂ of the transitions between bands is already over 1 at 0.3 eV, the lowest energy that is looked at, so no onset is given. A clear window, in which it stays under 1 just above the plasmon, is looked for only where the plasmon lies under 5 eV.", "At 633 nm, depending on the polarisation, it reflects 64% across c and 60% along c, a contrast of 4 points.", "Between 0.5 and 5 eV, a small sphere of it in water absorbs with its most prominent peak at 3.82 eV, where its cross-section for each volume is 173 μm² per μm³ and ε is −2.8 + 2.1i. The sphere's plasmon needs ε₁ near −3.5 and a small ε₂.", "From 5.03 eV to 5.27 eV, ε₁ is negative for one polarisation and positive for another. But to count as hyperbolic it has to be larger in size than ε₂ in both, and no such range is 0.05 eV wide. Within that stretch it comes nearest at 5.16 eV, where ε is −0.38 + 2.4i across c and 0.19 + 2.6i along c."]}, "run_times": {"this_property": ["r²SCAN single point with independent-particle optics (10 atoms, 162 k-points, 177 bands, k·p interpolation between the k-points): 2.7 min on 4 vCPUs (AMD EPYC)."]}}